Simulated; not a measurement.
{"formula": "Ag5AuGa2", "space_group": "Immm", "property": "Mössbauer parameters", "of": {"nucleus": "197Au"}, "method": {"name": "r²SCAN", "program": "dft", "known_error": "Those of linear gold(I) were 11 to 38% too small, and those of square-planar gold(III) up to 1.9 mm/s off, most of all where the measured one is near zero."}, "notes": ["Spin–orbit coupling is left out, which can move the gradients at and beside Au. In our tests it moved some heavy elements' by next to nothing, and Bi's in Bi₂Se₃ by over half."], "structure": {"cell": {"a": 2.898, "b": 8.977, "c": 10.465}, "sites": [["Ag", "2a", 0, 0, 0], ["Ag", "8l", 0, 0.2685, 0.3676], ["Au", "2d", 0.5, 0, 0.5], ["Ga", "4i", 0, 0, 0.2628]], "relaxed_in": "r²SCAN", "starting_structure": "a calculated one from the Alexandria database"}, "values": {"sites": {"Au": {"isomer_shift_mm_per_s": null, "quadrupole_splitting_mm_per_s": -1.23, "Vzz_1e21_V_per_m2": -11.5, "asymmetry": 0.26, "Vzz_axis": "along a (towards a neighbouring Au)"}}}, "ground_state": {"method": "r²SCAN", "program": "dft", "energy_above_hull_meV_per_atom": 79, "magnetic_order": "none"}, "notes_on_the_results": {"notes": ["The parameters are for atoms at rest. Velocities are for the γ ray of 77.3 keV. The splitting has the sign of eQVzz, for the ground level's tabulated quadrupole moment Q of +547 mb (Stone, IAEA, INDC(NDS)-0833, 2021).", "At Au the isomer shift comes out as +0.26 mm/s.", "By Löwdin's projections in the DFT code, Au's d orbitals hold 9.71 electrons, and dxy + dx²−y² − (dxz + dyz)/2 − dz² is +0.01, with z along the axis of Vzz. These counts move charge from anions to cations, so they compare only between sites with like neighbours, and to about 0.03 electron. A positive imbalance makes Vzz more positive, but uneven p orbitals, which aren't counted, often outweigh it.", "The isomer shift is against a source in Pt, from the density at the nucleus by a straight line that is fitted to the measured shifts of 12 sites. It misses those by nearly a fifth of their range, so the shift isn't given as a value."]}, "run_times": {"this_property": ["r²SCAN single point with electric field gradients (8 atoms, 3,000 k-points): 53 s on 4 vCPUs (Intel Xeon).", "r²SCAN single point with electric field gradients on a coarser k-mesh as a check (8 atoms, 1,500 k-points): 26 s on 4 vCPUs (Intel Xeon).", "r²SCAN single point (8 atoms, 648 k-points): 33 s on 4 vCPUs (AMD EPYC).", "Together these used 7.5 vCPU-minutes."]}}